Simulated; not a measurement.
{"formula": "Li4CrVO6", "space_group": "C2", "property": "refractive index and optical absorption", "method": {"name": "r²SCAN+U by independent particles, moved to HSE06's gap, without excitons, local fields, phonons or spin–orbit coupling", "program": "dft", "known_error": "We have no test on magnets, and in our tests on 54 other crystals with direct gaps over 1.2 eV, it missed the refractive index measured below the gap by 3% on average."}, "notes": ["In a magnet one shift for all transitions is crude, and those within an ion's own shell, which colour many such crystals, are missing.", "The onsets share the error of HSE06's gap. In our tests on 44 magnetic insulators of 3d metals, HSE06 missed the measured gap, mostly an edge of absorption, by 0.7 eV on average, and was usually too wide.", "Coordinates of k are in the reciprocal axes of the conventional cell.", "The remaining notes are on the crystal's structure and ground state.", "In our tests on oxides, the gap in r²SCAN with a U missed measured ones by 0.5 eV on average, and was about as often too wide as too narrow.", "r²SCAN+U can choose the wrong magnetic order, or give one to a crystal that really has none."], "caution": "The crystal's structure or ground state is in some doubt; see the notes after the results.", "structure": {"cell": {"a": 4.977, "b": 8.608, "c": 5.013, "beta": 109.6}, "sites": [["Li", "2a", 0, 0, 0], ["Li", "2a", 0, 0.3198, 0], ["Li", "2a", 0, 0.6551, 0], ["Li", "2b", 0, 0.1584, 0.5], ["Cr", "2b", 0, 0.8256, 0.5], ["V", "2b", 0, 0.4905, 0.5], ["O", "4c", 0.2209, 0.653, 0.7297], ["O", "4c", 0.2357, 0.4848, 0.2754], ["O", "4c", 0.244, 0.341, 0.7269]], "relaxed_in": "r²SCAN+U (U = 1 eV on Cr and 1 eV on V)", "starting_structure": "a calculated one from the Open Quantum Materials Database"}, "values": {"refractive_index_at_long_wavelengths": 2.25, "electronic_permittivity": 5.05, "refractive_index_at_589_nm": 2.46, "refractive_index_at_589_nm_by_polarisation": {"perpendicular to the ab plane": 2.25, "along b": 2.53, "along a": 2.58}, "birefringence_at_long_wavelengths": 0.204, "birefringence_at_589_nm": 0.322, "abbe_number": null, "onset_of_direct_absorption_at_1_per_μm_eV": 2.5, "onset_above_band_gap_eV": 0.06, "onset_of_direct_absorption_at_10_per_μm_eV": 2.64, "direct_absorption_at_589_nm_per_μm": 0, "efficiency_of_an_ideal_solar_cell_0.5_μm_thick_by_direct_absorption_percent": 10.3}, "ground_state": {"method": "r²SCAN+U", "program": "dft", "energy_above_hull_meV_per_atom": 80, "magnetic_order": "ferromagnetic", "kind_of_order_is_decided_in_this_method": false}, "notes_on_the_results": {"notes": ["Every transition is moved up by 1.23 eV, which makes the least direct gap 2.49 eV, as in HSE06. The band gap in HSE06 is 2.44 eV, and without a phonon or the flip of a spin nothing is absorbed between the two.", "The transition across r²SCAN+U's least direct gap, at a point near k = (0.28, 1, −0.19), is weak: its Kane energy 2|p|²/m is 0.03 eV, as a mean over polarisations. No transition at that point up to 3.0 eV higher has a mean Kane energy of 1 eV.", "The polarisations' onsets lie close together: their spread, from where one reaches 1 per μm to where all do, is 0.07 eV.", "Up to 9 eV, the mean ε₂, smoothed by 0.1 eV, has peaks of 5.3 at 2.8 eV, 5.0 at 4.3 eV, 4.3 at 5.3 eV and 8.0 at 7.3 eV.", "The mean index rises by 0.4918 from 656 to 486 nm, for an Abbe number of 3.0, which doesn't count, since the crystal absorbs at or near those wavelengths.", "Sunlight (AM1.5G) offers 7.0 mA/cm² above the band gap of 2.44 eV, of which a film 500 nm thick on a mirror, with no reflection at its front, absorbs 5.2. With only the radiative loss of a perfect absorber with that gap, a film's efficiency would be 10.3%.", "The remaining notes are on the crystal's structure and ground state.", "The magnetic order is undecided, since the lowest states are too close to rank with confidence.", "The gap depends on the order: in r²SCAN+U and on the same k-points, another state, with opposed spins and no net moment, has a gap that is 0.14 eV wider."]}, "run_times": {"this_property": ["HSE06 single point with band energies (12 atoms, 84 k-points, bands at 9 k-points, spin-polarised): 29 s on 16 vCPUs (Intel Xeon).", "r²SCAN+U single point with independent-particle optics (12 atoms, 8×8×8 k-mesh, 77 bands, k·p interpolation between the k-points, spin-polarised): 98 s on 16 vCPUs (Intel Xeon).", "r²SCAN+U single point with independent-particle optics (12 atoms, 8×8×8 k-mesh, 1 k-point for the optics, 25 empty bands, spin-polarised): 39 s on 16 vCPUs (Intel Xeon).", "Together these used 44 vCPU-minutes."]}}